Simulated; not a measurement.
{"molecule": "SiBr2", "what": "The cross section and rate for the ionisation of dibromosilylene by electrons, with its polarisability, in the gas", "formula": "Br2Si", "about": "Each species is calculated as one molecule in vacuum, in its lowest form found. Molecules are chosen to fill series, and some have never been made.", "series": ["The ions of MBr2, in the gas", "The ions of SiBrX, in the gas", "The ions of SiX2, in the gas", "The ions of SiHₙBr2, in the gas", "The ions of SiH₂₋ₙBrₙ, in the gas", "The ions of SiMeₙBr2, in the gas", "The ions of SiMe₂₋ₙBrₙ, in the gas", "The ions of SiFₙBr2, in the gas", "The ions of SiF₂₋ₙBrₙ, in the gas", "The ions of SiClₙBr2, in the gas", "The ions of SiCl₂₋ₙBrₙ, in the gas", "The ions of SiBrₙ, in the gas", "The ions of SiBr2Iₙ, in the gas", "The ions of SiBr₂₋ₙIₙ, in the gas", "The ions of SiBr₂₋ₙ(NMe2)ₙ, in the gas", "The ions of SiBr₂₋ₙ(OMe)ₙ, in the gas"], "method": {"structure": "The lowest form found of the neutral, a singlet, from starts that the learned potential OrbMol-v2 proposed. It was relaxed in ωB97X-D3(BJ), in PySCF.", "cross_section": "The binary-encounter-Bethe (BEB) model of Kim and Rudd (Phys. Rev. A 50, 3954), a formula with no fitted constant, on the binding and kinetic energies of Hartree–Fock orbitals from PySCF 2.15.1. Those are in def2-TZVP. The level with the largest share (94%) of the orbital that ωB97X-D3(BJ)'s ion lacks is moved to ωB97M-V's vertical ionisation energy, as is any that lies above that, and the others keep Hartree–Fock's energies, which are often too deep. The rates depend strongly on those levels, so they're rougher than the peak. It's the total over all the ions that a collision gives, but leaves out excitation followed by autoionisation. Orbitals of like energies are listed together. Atoms beyond Ne have that basis uncontracted, and SBKJC core potentials, after Huo and Kim (Chem. Phys. Lett. 319, 576). Ionisation from those cores is left out.", "on_G₀W₀'s_levels": "The same sum, on ωB97X-D3(BJ)'s orbitals in that basis, with their binding energies from PySCF's G₀W₀ (density-fitted, by analytic continuation), and with no level moved. Each estimates a band of the photoelectron spectrum, without spin–orbit coupling, though beyond about 20 eV a real band often breaks up into satellites. Levels that DFT puts deeper than 40 eV only keep DFT's energies, and are marked so. A level's make-up is Löwdin's, in the free atoms' orbitals.", "dipole_and_polarisability": "ωB97M-V without its VV10 term, in PySCF, with all electrons in x2c-TZVPPall and diffuse functions. The polarisability is the electronic part alone, from the dipole in small static fields."}, "checks_against_measurements": ["On 13 measured peak cross sections of main-group molecules (etchants, CO2 and halides of Si, Ga, Ge and Sn), BEB on Hartree–Fock's levels is off by a mean of 1.54 Å² (20.6%), and it misses the limits that were set beforehand (20% in values, 50% in their differences, and 85% of those with the right sign). Its mean signed error is -9.8%, and its largest is 3.71 Å². Its differences between related molecules are 38% off, and 10 of the 11 that are clearly not zero have the right sign. On those 13, BEB on G₀W₀'s levels is off by 22.7%, and misses the limits too. On 7 more (alcohols, oxides of nitrogen and C2H2), which are too few to judge, the two are off by 12.5% and 20.6%, or 16.1% and 19.5% with a rough value for SiMe4.", "The rates, and the cross sections away from the peak, aren't checked.", "On 240 measured photoelectron bands up to 20 eV, of 50 small closed-shell molecules with no metal (matched in order), G₀W₀ is off by a mean of 0.24 eV (1.6%) and at most 1.0 eV, which passes the limit of 3% that was set beforehand. On 58 measured first bands of closed shells, many with heavy atoms, G₀W₀ is off by a mean of 0.15 eV (1.3%) and at most 0.5 eV, which passes the limit of 3% that was set beforehand. Radicals' aren't checked.", "On 16 measured polarisabilities (of hydrides, halides, three metallocenes and OsO4), ωB97M-V is off by a mean of 0.31 Å³ (3.6%), which passes the limit of 6% that was set beforehand, as do its trends. Its mean signed error is -2.2%, and its largest is 0.93 Å³. Its differences between related molecules are 11% off, and 23 of the 23 that are clearly not zero have the right sign."], "vertical_ionisation_energy_eV": {"ωB97M-V": 9.67, "PBE0-D3(BJ)": 9.51, "r²SCAN-D4": 9.4, "B2GP-PLYP-D3(BJ)": 9.55, "CCSD(T)": 9.67}, "Hartree–Fock_orbitals_[binding_eV,kinetic_eV,electrons]": [[9.8, 15.7, 2, "moved to the ionisation energy"], [11.2, 19.4, 2], [11.6, 17.9, 2], [12.5, 15.7, 2], [12.9, 15.3, 2], [13.7, 17.8, 2], [17.7, 12.7, 2], [28.2, 13.6, 2], [29.0, 11.8, 2]], "BEB_cross_section_Å²": {"10 eV": 0.0675, "12 eV": 0.644, "15 eV": 2.53, "20 eV": 5.52, "30 eV": 8.95, "50 eV": 11.1, "70 eV": 11.1, "100 eV": 10.3, "200 eV": 7.58, "500 eV": 4.19, "1000 eV": 2.48}, "its_peak": {"eV": 59, "Å²": 11.2}, "BEB_rate_coefficient_for_Maxwellian_electrons_m³_per_s": {"kT = 2 eV": {"value": 3.9e-16, "with_the_methods'_highest_and_lowest_ionisation_energies": [3.9e-16, 4.3e-16]}, "kT = 3 eV": {"value": 3.2e-15, "with_the_methods'_highest_and_lowest_ionisation_energies": [3.1e-15, 3.3e-15]}, "kT = 5 eV": {"value": 1.9e-14, "with_the_methods'_highest_and_lowest_ionisation_energies": [1.9e-14, 2e-14]}, "kT = 10 eV": {"value": 9.2e-14, "with_the_methods'_highest_and_lowest_ionisation_energies": [9.2e-14, 9.4e-14]}}, "on_G₀W₀'s_levels": {"G₀W₀_levels_[binding_eV,kinetic_eV,electrons,make-up]": [[9.7, 16.3, 2, "46% Br 4p, 28% Si 3s"], [10.7, 19.6, 2, "99% Br 4p"], [11.1, 18.2, 2, "99% Br 4p"], [12.0, 15.7, 2, "83% Br 4p"], [12.2, 15.2, 2, "80% Br 4p"], [13.1, 17.8, 2, "79% Br 4p"], [16.5, 12.7, 2, "44% Si 3s, 43% Br 4p"], [24.1, 13.8, 2, "89% Br 4s"], [24.9, 12.0, 2, "81% Br 4s"]], "BEB_cross_section_Å²": {"10 eV": 0.0545, "12 eV": 0.786, "15 eV": 3.02, "20 eV": 6.24, "30 eV": 9.94, "50 eV": 12.1, "70 eV": 12.1, "100 eV": 11.1, "200 eV": 8.13, "500 eV": 4.47, "1000 eV": 2.64}, "its_peak": {"eV": 58, "Å²": 12.2}, "BEB_rate_coefficient_for_Maxwellian_electrons_m³_per_s": {"kT = 2 eV": 4.6e-16, "kT = 3 eV": 3.7e-15, "kT = 5 eV": 2.2e-14, "kT = 10 eV": 1e-13}, "agreement": "Its first level, at 9.72 eV, is within 1% of ωB97M-V's vertical ionisation energy without its spin–orbit shift. Its peak is 9% above that on Hartree–Fock's levels, and its rate at kT = 3 eV is 17% above theirs."}, "in_ωB97M-V": {"dipole_moment_D": 1.04, "mean_polarisability_Å³": 11.1}, "atoms_in_ωB97X-D3(BJ)_Å": "Si 0.000 0.000 0.000; Br 1.307 0.276 -1.790; Br 1.240 -1.403 1.218", "run_times": ["ωB97X-D3(BJ) relaxations of a neutral species, with its vibrations, and its single points in four functionals and with spin–orbit coupling, and its ions at that structure, its Hartree–Fock orbitals and its dipole in small fields, in PySCF (3 atoms): 199 s on 4 vCPUs (AMD EPYC).", "ωB97X-D3(BJ) single points of a neutral and its cation, with the neutral's Hartree–Fock orbitals and G0W0 levels, in PySCF (3 atoms): 23 s on 4 vCPUs (AMD EPYC)."]}